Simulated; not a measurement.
{"formula": "CdMn3I8", "space_group": "R-3m", "property": "effective masses", "method": {"name": "r²SCAN+U+rVV10 without spin–orbit coupling or phonons, as the bare bands' conductivity masses, averaged over each edge's carriers at 300 K", "program": "The DFT code and BoltzTraP2 26.3.1", "known_error": "We have no test on magnets, whose masses depend strongly on the functional and the U."}, "notes": ["A carrier's mass is the harmonic mean over directions.", "The distance to the next band is the least at one k-point, among the states within 0.1 eV of the edge.", "Spin–orbit coupling on its heavy atoms can change the masses markedly.", "The moments are held in their order, which a real crystal may have lost at 300 K. Another order, even of nearly the same energy, can halve or double a heavy mass.", "Values are capped at 50 mₑ. A heavier mass is only rough, and the interpolation's noise can make it far too light.", "These masses can depend strongly on the U, and with the same U two codes differed by a quarter in one of our tests. Real carriers in such a crystal may hop as small polarons, which are left out.", "The remaining notes are on the crystal's structure and ground state.", "In our tests on five chlorides and bromides, the gap in r²SCAN with a U was up to 1.5 eV too narrow.", "With spin–orbit coupling a gap in r²SCAN+U+rVV10 is usually too narrow, so it needn't be nearer the real one than the gap without.", "r²SCAN+U+rVV10 can choose the wrong magnetic order, or give one to a crystal that really has none."], "caution": "The crystal's structure or ground state is in some doubt; see the notes after the results.", "values": {"electron_mass_mₑ": 0.41, "electron_masses_by_direction_mₑ": {"in the ab plane": 0.33, "along c": 0.74}, "electron_density_of_states_mass_mₑ": 0.41, "effective_density_of_conduction_states_at_300_K_per_cm3": 6.6e+18, "distance_to_the_next_conduction_band_of_its_spin_eV": 0.39, "hole_mass_mₑ": 2.0, "hole_masses_by_direction_mₑ": {"in the ab plane": 1.4, "along c": "over 50"}, "hole_density_of_states_mass_mₑ": 5.2, "effective_density_of_valence_states_at_300_K_per_cm3": 3e+20, "distance_to_the_next_valence_band_of_its_spin_eV": 0.0}, "structure": {"cell": {"a": 8.344, "c": 20.62}, "sites": [["Cd", "3a", 0, 0, 0], ["Mn", "9e", 0.5, 0, 0], ["I", "6c", 0, 0, 0.2526], ["I", "18h", 0.1635, 0.8365, 0.5849]], "relaxed_in": "r²SCAN+U+rVV10 (U = 1.7 eV on Mn)", "starting_structure": "a calculated one from the Alexandria database"}, "ground_state": {"method": "r²SCAN+U+rVV10", "program": "dft", "energy_above_hull_meV_per_atom": 2, "magnetic_order": "antiferromagnetic"}, "notes_on_the_results": {"notes": ["Holes: 1.37 mₑ in the ab plane and 58 along c, with a harmonic mean of 2.02. Their density-of-states mass, with all bands and valleys, is 5.20 mₑ. Two bands of one spin meet at the edge, to within 5 meV.", "The magnetic cell is twice as large as the crystal's primitive cell. That folds the bands, so the next band can be the same one, brought from another wavevector.", "The remaining notes are on the crystal's structure and ground state.", "The crystal's relaxation began in space group C2/m with 12 atoms in the primitive cell, and ended within 0.03 Å of the higher symmetry of space group R-3m.", "The ground state's band edges weren't searched for again with spin–orbit coupling, so its gap with that may be too wide."]}, "run_times": {"this_property": ["r²SCAN+U+rVV10 single point with band energies, 6 runs (24 atoms, 60 k-points, spin-polarised): from 84 s (bands at 21 k-points) to 15 min (bands at 320 k-points) on 16 vCPUs, summing to 37 min.", "BoltzTraP2, band interpolation and Boltzmann transport (24 atoms, 26 bands, 661 irreducible k-points): 18 s on 4 vCPUs (AMD EPYC).", "Together these used 9.8 vCPU-hours."]}}